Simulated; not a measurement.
{"formula": "CePu4O10", "space_group": "I4/mmm", "property": "magnetic ground state among collinear orders", "method": {"name": "r²SCAN+U (U = 1 eV on Ce and 1 eV on Pu)", "program": "dft", "known_error": "Our tests don't give its error for the magnetic order of a compound of Np or Pu, and it can choose the wrong order, or give one to a crystal that really has none."}, "notes": ["The moments are spins alone, and a site's is that within a sphere whose radius is about 0.4 of its atom's shortest bond.", "A label such as Pu1 counts that element's sites, in the structure's order.", "The values with spin–orbit coupling rest on a further run, with no atom moved and the spins started along c. All the others leave it out. A small change in an actinide's spin doesn't show that the coupling matters little.", "The moments on plutonium are the spins alone, without the orbital moment, which opposes the spin and is usually as large or larger. The real moments on plutonium, and their order, may be quite different, or they may vanish.", "In our tests on UO₂, CeO₂ and CeF₃, the gap in r²SCAN+U was about 1 to 3 eV too narrow (against the measured gaps in Chen and Kaltsoyannis, J. Phys. Chem. C 126, 11426, 2022; Lukens et al., Chemical Science, 2023; and Itoh et al., Journal of Luminescence, 2009).", "With spin–orbit coupling a gap in r²SCAN+U is usually too narrow, so it needn't be nearer the real one than the gap without."], "caution": "Some of these results are doubtful; see the notes after them.", "values": {"magnetic_order": "antiferromagnetic", "kind_of_order_is_decided_in_this_method": true, "net_moment_μB_per_formula_unit": 0.0, "site_moments_μB": {"Pu1": [3.62, -3.62], "Pu2": [3.61, -3.61]}, "with_spin_orbit": {"sizes_of_spin_moments_μB": {"Pu": 3.45}}, "without_it_on_the_same_k_points": {"sizes_of_spin_moments_μB": {"Pu": 3.61}}, "list_of_orders": [{"order": "the ground state's order (spins opposed in half of the Pu1–Pu2 pairs at 3.83 Å, half at 5.40 Å and none of the Pu2–Pu2 pairs at 5.42 Å)", "energy_meV_per_magnetic_atom": -3.7}, {"order": "spins opposed in half of the Pu1–Pu2 pairs at 3.83 Å, half at 5.40 Å and 1/5 of the Pu2–Pu2 pairs at 5.42 Å", "energy_meV_per_magnetic_atom": -3.6}, {"order": "spins opposed in half of the Pu1–Pu2 pairs at 3.83 Å, none at 5.40 Å and none of the Pu2–Pu2 pairs at 5.42 Å", "energy_meV_per_magnetic_atom": -1.6}, {"order": "parallel spins", "energy_meV_per_magnetic_atom": 0}, {"order": "spins opposed in all of the Pu1–Pu2 pairs at 3.83 Å, all at 5.40 Å and none of the Pu2–Pu2 pairs at 5.42 Å", "energy_meV_per_magnetic_atom": 4.3}]}, "structure": {"cell": {"a": 3.829, "c": 27.069}, "sites": [["Ce", "2a", 0, 0, 0], ["Pu", "4e", 0, 0, 0.2001], ["Pu", "4e", 0, 0, 0.3997], ["O", "4d", 0, 0.5, 0.25], ["O", "8g", 0, 0.5, 0.0505], ["O", "8g", 0, 0.5, 0.1502]], "relaxed_in": "r²SCAN+U (U = 1 eV on Ce and 1 eV on Pu)", "starting_structure": "a guess, made by putting other elements into another crystal's structure, and relaxing or resizing it with learned potentials"}, "ground_state": {"method": "r²SCAN+U", "program": "dft", "energy_above_hull_meV_per_atom": 2}, "notes_on_the_results": {"notes": ["By their coarse meshes of k-points, the list's energies can be several meV off.", "Spins are opposed in half of the Pu1–Pu2 pairs at 3.83 Å and in 3/4 of the Pu1–Pu1 pairs at 3.83 Å.", "This is the lowest state found from 39 collinear starts. The list's distances and energies, per Pu, are from rougher runs with fewer k-points, on the structure relaxed from parallel spins. With the two compared states relaxed and with the full k-points, this state lies 3.9 meV per Pu below parallel spins. The list leaves out further states, from −1.5 up.", "An order of the f orbitals shifts atoms by up to 0.04 Å, which is averaged out in the structure that is given. Before that averaging, Pu2 has 8 O at 2.32 to 2.38 Å; Pu1 has 8 O at 2.32 to 2.37 Å.", "The electrons with a U may settle in several states, and this is the lowest that a search found in this cell. The orbitals with a U have less symmetry than the starting structure, and the atoms were free to follow.", "The ground state's band edges weren't searched for again with spin–orbit coupling, so its gap with that may be too wide."]}}